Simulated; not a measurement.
{"formula": "Ni7Si3", "space_group": "C2/m", "property": "plasma frequency and Fermi velocity", "method": {"name": "r²SCAN", "program": "The DFT code and BoltzTraP2 26.3.1", "known_error": "In our tests on 28 metals, its plasma frequencies missed the measured ones by 13% in the median and were mostly too high, most of all in the magnets Fe and FeSn, at 1.7 and 2.6 times the measured."}, "notes": ["BoltzTraP2 interpolated the bands from 1403 irreducible k-points. The sums over the Fermi surface are at 300 K, without spin–orbit coupling. The plasma frequency is Drude's, unscreened. All electrons are taken to have one mean free path λ, which isn't calculated. Correlations that make electrons heavier are left out."], "values": {"plasma_frequency_eV": 3.78, "rms_fermi_velocity_1e5_m_per_s": 3.34, "resistivity_times_mean_free_path_1e-16_ohm_m2": 12.6, "lowest_plasma_frequency_eV": 3.15, "highest_plasma_frequency_eV": 4.36, "resistivity_times_mean_free_path_along_best_axis_1e-16_ohm_m2": 10.3, "resistivity_times_mean_free_path_along_worst_axis_1e-16_ohm_m2": 16.3}, "structure": {"cell": {"a": 12.274, "b": 3.639, "c": 4.881, "beta": 103.72}, "sites": [["Ni", "2a", 0, 0, 0], ["Ni", "4i", 0.2067, 0, 0.6419], ["Ni", "4i", 0.3784, 0, 0.1253], ["Ni", "4i", 0.4162, 0, 0.6503], ["Si", "2c", 0, 0, 0.5], ["Si", "4i", 0.191, 0, 0.1609]], "relaxed_in": "r²SCAN", "starting_structure": "a calculated one from the Alexandria database"}, "ground_state": {"method": "r²SCAN", "program": "dft", "energy_above_hull_meV_per_atom": 32, "magnetic_order": "none"}, "notes_on_the_results": {"notes": ["The plasma frequency is 4.36 eV at 2° from the normal to the bc plane, 3.75 along b and 3.15 at 2° from c, with a root mean square of 3.78.", "The resistivity times λ is 10.3 × 10⁻¹⁶ Ω m² at 5° from the normal to the bc plane, 12.5 along b and 16.3 at 5° from c, with a harmonic mean of 12.6."]}, "run_times": {"this_property": ["r²SCAN single point with band energies, 6 runs (10 atoms, 432 k-points): from 8 s (bands at 222 k-points) to 16 s (bands at 702 k-points) on 16 vCPUs (AMD EPYC), summing to 74 s.", "BoltzTraP2, band interpolation and Boltzmann transport, 3 runs (10 atoms, 5 bands): from 5 s (558 irreducible k-points) to 9 s (1,403 irreducible k-points) on 4 vCPUs (Intel Xeon), summing to 20 s.", "Together these used 21 vCPU-minutes."]}}